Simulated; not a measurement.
{"series": "Guests put into the same voids of amorphous ZrB₂, in which only the guest changes", "guest": "Ir", "host": "amorphous ZrB₂", "what": "One extra Ir atom, put in turn into each cell's roomiest void and the roomiest that lies 4.5 Å or more from that, and the lowest way that was found out of the place in which it comes to rest. That can be the site of a host atom, which it has pushed away. These are single hops, often uphill or with neighbours moving too, and not a path across the film.", "method": "Plane-wave PAW DFT in our DFT code, in neutral cells at the host's own lattice, with a Gaussian smearing of 0.1 eV and no vibrational terms. r²SCAN relaxed the atoms to about 0.025 eV/Å, and ran climbing-image elastic bands to 0.06, at the one k-point (¼, ¼, ¼) and without the program's default test that a top has only one unstable direction. Its energies are single points with a search for lower electronic states, on a shifted 2×2×2 mesh, with a smooth cutoff centred on 570 eV, and are extrapolated to no smearing. PBEsol and RPBE have the same structures, scaled to the host's volume in that functional, with no relaxation or search of their own, so a very low barrier can come out negative. They start from r²SCAN's state, or for a foreign guest from V to Ni afresh, with a moment on it.", "search": "The learned potential PET-MAD-S 1.6 let the guest fall, up to six times, to any lower state that it found within 2 Å or behind a barrier under 0.3 eV. It then pulled it in up to 16 directions until it rested in a well 2 Å or more away, and relaxed up to six of those paths. r²SCAN ran up to four of the lowest. From r²SCAN's start, another learned potential then made bands to up to 32 points around the guest, and r²SCAN ran up to three of the lowest. Where r²SCAN met a lower start, both searches proposed again from there, for up to six rounds in all. r²SCAN's lowest band from the last start that moves the guest 1.8 Å or more is given, with any that ends in a well preferred. In 1 of the voids a like guest's result pointed to a much lower path or site, so its path, or its whole structure with this guest in its place, was tried too, with more rounds from any lower start. ", "definitions": "The solution energy is the cell's with the guest, less the host's and that of an atom of the guest's element. Where the host relaxed to a lower state once the guest was taken out, that state is the reference (host_settled_by_eV). The barrier is the path's top over its start, and the top over the element is the sum of those two. Any settling of the glass along the path counts in its top and end. An element's reference is its crystal, relaxed in each functional: face-centred cubic Ir. A rate is (kT/h) exp(−barrier/kT), with that prefactor assumed, for a guest that is already at the start. It ignores the hop back, and so is no rate of diffusion. Neighbours lie within 0.45 Å of the sum of the two covalent radii. Charges and volumes are Bader's, and are null where the program warned of unstable basins at or beside the guest, and for Be, whose charges proved erratic. Moments are Hirshfeld's, and in a host that is otherwise no magnet a small one on the cell alone may be an artefact. atoms_near lists those within 3.6 Å of the guest, by their x, y and z from it in Å. band is at the one k-point, and gives each image's distance of the guest from its start in Å, and its energy in eV. Of the other bands, an unfinished one was usually stopped as too high, so its top is no saddle, and one to no well ends under 0.05 eV below its top. band's_warnings are the program's own codes. estimated_change_at_a_relaxed_volume_eV comes from the pressures and the bulk modulus, and isn't included in any value.", "lab_check": "This missed its check. It rests on three loose measurements of Cu's activation energy, with a mark of 25% on average. The last probably includes the energy of solution, and our mean top over the element is 58% under it. We found no value that we could use for amorphous Ta–N, Ta–Si–N, Ti–Si–N, W–N or a carbide. In 32 scored cases in metallic glasses the same barrier was on average 53% off, and too low in all. So these single hops' barriers and rates shouldn't be taken for those of long-range diffusion. No solution energy was checked.", "known_errors": "Sites differ, so in nitrides and carbides a case's mean solution energy has a standard error of about 0.24 eV (34% of its typical size), and its mean barrier one of 0.23 eV (18%). In other hosts those are 0.16 eV (26%) and 0.18 eV (16%). A missed path leaves a barrier too high, and a missed site leaves a solution energy too high and usually its barrier too low. A settling of the glass that no run exposed counts as binding, and leaves a solution energy too low. The later rounds of the search lowered the first round's top by over 0.1 eV in 161 of 791 voids. In 5% of hops the motion across the top is chiefly the host's, so the barrier of the guest's own step may differ. In 15 cases, a search twice as hard from another seed moved 90 solution energies by a mean of 0.24 eV (31% of their mean size): 22 down and 14 up by over 0.1 eV, and at worst by 2.0. It moved 88 barriers by a mean of 0.29 eV (22% of their mean size): 22 down and 24 up by over 0.1 eV, and at worst by 2.5. It moved those 15 cases' mean barriers by a mean of 0.16 eV (12% of their mean size). Going from the one k-point to the mesh moved 1309 barriers of voids and vacancies by a mean of 0.05 eV (5% of their mean size), and a 3×3×3 mesh then moved 16 voids' barriers by a mean of 0.02 eV (1% of their mean size). VASP's r²SCAN, on the same structures, differed from 23 barriers by a mean of 0.005 eV (0.5% of their mean size). The test of a top's order left 13 voids' barriers unchanged, 12 of them in metallic glasses. Three more, in trial cells of nitrides, gave no comparison, as the repeat found a lower start. No larger cell was tried.", "the_host": {"cells": "3 periodic cells with no surface, chosen from four or five for a low energy and no strong Bragg peak, though so small a cell can be partly ordered or demixed. Learned potentials quenched them from the melt (NEP89, under 1 GPa, at about 9 and 40 K/ps). The learned PET-MAD-S 1.6 annealed each briefly and kept whichever of 600 or more local disturbances, swaps of unlike atoms among them, lowered it, and r²SCAN relaxed it to about zero stress. Such a glass can still settle further, and a deposited film can be more porous, less pure or crystalline.", "atoms_in_a_cell": {"B": 80, "Zr": 40}, "in_r²SCAN_without_spin": {"density_g_cm3": 5.58, "one_cell's_rough_bulk_modulus_GPa": 190, "states_at_the_Fermi_level_per_eV_and_atom": 0.25, "mean_Bader_charges_e": {"B": -0.79, "Zr": 1.57}}}, "over_the_voids": {"solution_energy_eV": {"count": 6, "mean": {"r²SCAN": -0.83, "PBEsol": -0.77, "RPBE": -0.73}, "r²SCAN's_range": [-1.66, -0.26], "r²SCAN's_standard_error": 0.22, "methods'_agreement_beyond_0.05_eV": {"on_each_member's_sign": {"agree": 6, "disagree": 0}, "on_each_pair's_order": {"agree": 13, "disagree": 1, "too_close_to_tell": 1}}}, "barrier_eV": {"count": 6, "mean": {"r²SCAN": 2.2, "PBEsol": 2.25, "RPBE": 2.08}, "r²SCAN's_range": [1.38, 3.18], "r²SCAN's_standard_error": 0.27, "methods'_agreement_beyond_0.05_eV": {"on_each_member's_sign": {"agree": 6, "disagree": 0}, "on_each_pair's_order": {"agree": 13, "disagree": 1, "too_close_to_tell": 1}}}, "top_over_the_element_eV": {"count": 6, "mean": {"r²SCAN": 1.38, "PBEsol": 1.48, "RPBE": 1.36}, "r²SCAN's_range": [0.42, 2.66], "r²SCAN's_standard_error": 0.34, "methods'_agreement_beyond_0.05_eV": {"on_each_member's_sign": {"agree": 6, "disagree": 0}, "on_each_pair's_order": {"agree": 14, "disagree": 1}}}}, "voids": [{"cell": 1, "took_the_site_of_a_host_atom": "B", "solution_energy_eV": {"r²SCAN": -0.52, "PBEsol": -0.53, "RPBE": -0.5}, "barrier_eV": {"r²SCAN": 3.18, "PBEsol": 3.23, "RPBE": 3.03}, "top_over_the_element_eV": {"r²SCAN": 2.66, "PBEsol": 2.7, "RPBE": 2.53}, "end_over_start_eV": {"r²SCAN": 2.17, "PBEsol": 2.28, "RPBE": 2.09}, "log10_of_the_hop's_rate_per_s": {"100 °C": {"r²SCAN": -30.0, "PBEsol": -30.7, "RPBE": -28.1, "spread": 2.6}, "400 °C": {"r²SCAN": -10.6, "PBEsol": -11.0, "RPBE": -9.6, "spread": 1.4}}, "in_r²SCAN": {"start's_distance_from_the_void_Å": 1.3, "at_the_start": {"neighbours": {"B": {"count": 5, "shortest_Å": 1.95, "mean_Å": 2.24}, "Zr": {"count": 8, "shortest_Å": 2.71, "mean_Å": 3.08}}, "charge_e": -1.08, "volume_Å³": 19.2, "moment_μB": 0.0}, "host_atoms_displaced_over_1_Å_at_the_start": {"B": 1}, "rise_in_the_cell's_pressure_on_insertion_GPa": 2.14, "estimated_change_at_a_relaxed_volume_eV": {"solution_energy": -0.11, "barrier": -0.11}, "at_the_top": {"neighbours": {"B": {"count": 4, "shortest_Å": 1.95, "mean_Å": 2.13}, "Zr": {"count": 7, "shortest_Å": 2.65, "mean_Å": 3.08}}, "charge_e": -0.93, "volume_Å³": 19.1, "moment_μB": 0.0, "atoms_near": "B 0.03 1.91 0.39; B 2.08 -0.54 -0.08; B -0.24 -2.15 0.12; B 1.52 -0.15 -1.65; Zr 1.13 -1.32 1.99; Zr -1.43 -1.32 -1.85; B -2.63 0.69 -0.60; Zr -0.68 1.82 -2.06; Zr 2.39 1.74 0.15; B -1.12 -1.45 2.85; Zr 1.81 -2.63 -1.13; B 0.40 3.43 -0.06; B -0.35 0.07 3.48; Zr -2.53 -2.38 0.59; Zr 0.64 2.19 2.72; B 3.38 -0.15 -1.20"}, "moving_most_across_the_top": "the guest", "at_the_end": {"neighbours": {"B": {"count": 4, "shortest_Å": 2.04, "mean_Å": 2.08}, "Zr": {"count": 7, "shortest_Å": 2.65, "mean_Å": 2.92}}, "charge_e": -1.35, "volume_Å³": 19.8, "moment_μB": 0.0}, "jump_Å": 2.09, "neighbours_left_behind": 6, "other_atoms_that_moved_over_1_Å": ["B 1.9"], "band": [[0.0, 0.0], [0.1, 0.36], [0.1, 1.24], [0.1, 1.51], [0.1, 1.81], [0.6, 2.71], [1.1, 3.11], [1.4, 2.9], [1.7, 2.46], [1.9, 2.23], [2.1, 2.1]], "other_bands'_tops_eV": ["3.91 (unfinished)", "4.00 (unfinished)", "4.44 (unfinished)", "4.46 (unfinished)"], "moved_with_spin": false, "rise_in_the_cell's_pressure_from_start_to_top_GPa": 0.89}}, {"cell": 1, "doubts": ["Some of these results are doubtful; see the notes after them."], "solution_energy_eV": {"r²SCAN": -0.26, "PBEsol": -0.24, "RPBE": -0.22}, "barrier_eV": {"PBEsol": 1.67, "RPBE": 1.46}, "top_over_the_element_eV": {"PBEsol": 1.43, "RPBE": 1.24}, "end_over_start_eV": {"PBEsol": 1.7, "RPBE": 1.48}, "log10_of_the_hop's_rate_per_s": {"100 °C": {"r²SCAN": -7.9, "PBEsol": -9.6, "RPBE": -6.9, "spread": 2.7}, "400 °C": {"r²SCAN": 1.6, "PBEsol": 0.7, "RPBE": 2.2, "spread": 1.5}}, "in_r²SCAN": {"start's_distance_from_the_void_Å": 1.2, "at_the_start": {"neighbours": {"B": {"count": 5, "shortest_Å": 2.06, "mean_Å": 2.24}, "Zr": {"count": 7, "shortest_Å": 2.62, "mean_Å": 3.05}}, "charge_e": -1.25, "volume_Å³": 20.7, "moment_μB": 0.0}, "host_atoms_displaced_over_1_Å_at_the_start": {"B": 2, "Zr": 1}, "rise_in_the_cell's_pressure_on_insertion_GPa": 1.9, "estimated_change_at_a_relaxed_volume_eV": {"solution_energy": -0.09, "barrier": -0.15}, "at_the_top": {"neighbours": {"B": {"count": 5, "shortest_Å": 2.02, "mean_Å": 2.17}, "Zr": {"count": 6, "shortest_Å": 2.61, "mean_Å": 2.95}}, "charge_e": -1.01, "volume_Å³": 19.0, "moment_μB": 0.0, "atoms_near": "B -0.90 -0.57 1.71; B -0.30 1.57 -1.39; B 2.17 0.04 -0.05; B -0.49 -0.01 -2.11; B -1.13 1.62 1.33; Zr 1.00 2.38 0.39; Zr -2.57 0.67 -0.87; Zr -1.95 -2.03 -0.05; Zr 0.81 -2.22 1.79; B 2.57 0.22 1.65; Zr 1.87 0.73 -2.43; B 2.99 -1.23 0.64; Zr 0.36 0.97 3.19; B -0.94 -1.02 3.27; B -0.01 -3.59 -0.20"}, "moving_most_across_the_top": "the guest", "at_the_end": {"neighbours": {"B": {"count": 5, "shortest_Å": 2.02, "mean_Å": 2.17}, "Zr": {"count": 7, "shortest_Å": 2.62, "mean_Å": 3.01}}, "charge_e": -1.0, "volume_Å³": 18.7, "moment_μB": 0.0}, "jump_Å": 2.46, "neighbours_left_behind": 6, "other_atoms_that_moved_over_1_Å": ["B 1.9", "B 1.2"], "band": [[0.0, 0.0], [0.2, -0.01], [0.5, 0.5], [0.8, 0.45], [0.9, 0.1], [1.1, 0.09], [1.2, 0.13], [1.2, 0.19], [1.7, 0.91], [2.2, 1.68], [2.5, 1.63]], "other_bands'_tops_eV": ["2.18 (unfinished)", "2.19 (unfinished)", "2.24 (unfinished)", "2.28 (unfinished)", "3.52 (unfinished)"], "moved_with_spin": false, "rise_in_the_cell's_pressure_from_start_to_top_GPa": 1.26}, "notes_on_the_results": {"doubts": ["The end lies under 0.05 eV below the top, on the band or in the single points, so the guest may fall straight back."]}}, {"cell": 2, "solution_energy_eV": {"r²SCAN": -1.17, "PBEsol": -0.96, "RPBE": -0.99}, "barrier_eV": {"r²SCAN": 2.18, "PBEsol": 2.19, "RPBE": 2.06}, "top_over_the_element_eV": {"r²SCAN": 1.02, "PBEsol": 1.22, "RPBE": 1.06}, "end_over_start_eV": {"r²SCAN": 1.39, "PBEsol": 1.39, "RPBE": 1.37}, "log10_of_the_hop's_rate_per_s": {"100 °C": {"r²SCAN": -16.6, "PBEsol": -16.6, "RPBE": -14.9, "spread": 1.7}, "400 °C": {"r²SCAN": -3.2, "PBEsol": -3.2, "RPBE": -2.2, "spread": 1.0}}, "in_r²SCAN": {"start's_distance_from_the_void_Å": 0.2, "at_the_start": {"neighbours": {"B": {"count": 4, "shortest_Å": 2.2, "mean_Å": 2.33}, "Zr": {"count": 6, "shortest_Å": 2.65, "mean_Å": 2.8}}, "charge_e": -1.38, "volume_Å³": 21.0, "moment_μB": 0.0}, "host_atoms_displaced_over_1_Å_at_the_start": {"B": 2}, "rise_in_the_cell's_pressure_on_insertion_GPa": 1.9, "estimated_change_at_a_relaxed_volume_eV": {"solution_energy": -0.08, "barrier": -0.06}, "at_the_top": {"neighbours": {"B": {"count": 4, "shortest_Å": 2.06, "mean_Å": 2.3}, "Zr": {"count": 6, "shortest_Å": 2.53, "mean_Å": 2.92}}, "charge_e": -1.13, "volume_Å³": 20.6, "moment_μB": 0.0, "atoms_near": "B 0.84 0.84 1.68; B -0.75 1.72 1.21; B 1.27 -0.84 1.89; B 1.35 0.23 -2.06; Zr -0.87 -2.33 0.48; Zr 0.04 2.27 -1.34; Zr 2.72 0.20 0.20; Zr -2.14 -0.85 -1.76; B -0.30 0.44 -2.87; B 0.75 -2.44 -1.51; B 2.08 -1.44 -1.62; Zr -0.82 -0.29 2.98; B 2.40 1.67 -1.99; Zr 2.11 -2.87 0.49"}, "moving_most_across_the_top": "the guest", "at_the_end": {"neighbours": {"B": {"count": 6, "shortest_Å": 2.11, "mean_Å": 2.25}, "Zr": {"count": 6, "shortest_Å": 2.49, "mean_Å": 2.82}}, "charge_e": -1.12, "volume_Å³": 17.7, "moment_μB": 0.0}, "jump_Å": 2.85, "neighbours_left_behind": 6, "other_atoms_that_moved_over_1_Å": [], "band": [[0.0, 0.0], [0.4, 0.4], [0.9, 1.61], [1.4, 2.04], [1.9, 2.16], [2.4, 1.74], [2.7, 1.38], [2.9, 1.21]], "other_bands'_tops_eV": ["2.16", "2.16", "3.14 (unfinished)", "3.52 (unfinished)"], "moved_with_spin": false, "rise_in_the_cell's_pressure_from_start_to_top_GPa": 0.64}}, {"cell": 2, "took_the_site_of_a_host_atom": "B", "doubts": ["Some of these results are doubtful; see the notes after them."], "solution_energy_eV": {"r²SCAN": -0.4, "PBEsol": -0.1, "RPBE": -0.26}, "barrier_eV": {"r²SCAN": 2.49, "PBEsol": 2.31, "RPBE": 2.31}, "top_over_the_element_eV": {"r²SCAN": 2.09, "PBEsol": 2.22, "RPBE": 2.05}, "end_over_start_eV": {"r²SCAN": 1.73, "PBEsol": 1.64, "RPBE": 1.7}, "log10_of_the_hop's_rate_per_s": {"100 °C": {"r²SCAN": -20.7, "PBEsol": -18.4, "RPBE": -18.3, "spread": 2.4}, "400 °C": {"r²SCAN": -5.5, "PBEsol": -4.2, "RPBE": -4.1, "spread": 1.4}}, "in_r²SCAN": {"start's_distance_from_the_void_Å": 1.8, "at_the_start": {"neighbours": {"B": {"count": 5, "shortest_Å": 1.98, "mean_Å": 2.29}, "Zr": {"count": 7, "shortest_Å": 2.66, "mean_Å": 2.96}}, "charge_e": -1.37, "volume_Å³": 20.8, "moment_μB": 0.0, "atoms_near": "B -0.23 -1.97 -0.02; B 1.22 -1.03 -1.49; B -0.52 -1.50 -1.66; B -0.62 2.11 -0.70; Zr -2.26 1.05 0.93; Zr 0.74 2.14 1.43; B 2.59 -0.47 -0.54; Zr -1.52 0.47 -2.30; Zr 1.69 1.51 -1.69; Zr -1.10 -1.31 2.43; B 0.45 -1.29 -3.01; Zr 1.87 -2.33 1.44; B 2.48 -2.08 -0.97; B -0.80 1.01 3.15; B 0.59 3.33 -0.60; Zr -2.61 -2.20 -0.60; B -0.37 -3.46 0.51"}, "host_atoms_displaced_over_1_Å_at_the_start": {"B": 1}, "rise_in_the_cell's_pressure_on_insertion_GPa": 2.57, "estimated_change_at_a_relaxed_volume_eV": {"solution_energy": -0.15, "barrier": 0.01}, "at_the_top": {"neighbours": {"B": {"count": 4, "shortest_Å": 2.09, "mean_Å": 2.29}, "Zr": {"count": 6, "shortest_Å": 2.6, "mean_Å": 2.97}}, "charge_e": -1.19, "volume_Å³": 20.7, "moment_μB": 0.0}, "moving_most_across_the_top": "B, 2.9 Å from the guest", "at_the_end": {"neighbours": {"B": {"count": 5, "shortest_Å": 2.09, "mean_Å": 2.28}, "Zr": {"count": 6, "shortest_Å": 2.55, "mean_Å": 2.89}}, "charge_e": -1.23, "volume_Å³": 20.4, "moment_μB": 0.0}, "jump_Å": 2.6, "neighbours_left_behind": 7, "other_atoms_that_moved_over_1_Å": ["B 2.5"], "band": [[0.0, 0.0], [0.3, 0.34], [0.9, 0.54], [1.0, 0.94], [1.2, 1.79], [1.3, 2.53], [1.3, 1.56], [1.4, 1.26], [2.0, 1.44], [2.3, 1.76], [2.6, 1.66]], "band's_warnings": ["neb_end_point"], "other_bands'_tops_eV": ["3.09 (unfinished)", "3.70 (unfinished)", "4.68 (unfinished)", "4.86 (unfinished)", "3.16 (unfinished)"], "moved_with_spin": false, "rise_in_the_cell's_pressure_from_start_to_top_GPa": -0.05}, "notes_on_the_results": {"doubts": ["The motion across the top is chiefly that of other atoms, so the barrier of the hopping atom's own step may differ."]}}, {"cell": 3, "solution_energy_eV": {"r²SCAN": -0.95, "PBEsol": -0.94, "RPBE": -0.81}, "barrier_eV": {"r²SCAN": 1.38, "PBEsol": 1.73, "RPBE": 1.32}, "top_over_the_element_eV": {"r²SCAN": 0.42, "PBEsol": 0.79, "RPBE": 0.5}, "end_over_start_eV": {"r²SCAN": 0.8, "PBEsol": 1.08, "RPBE": 0.81}, "log10_of_the_hop's_rate_per_s": {"100 °C": {"r²SCAN": -5.7, "PBEsol": -10.4, "RPBE": -4.9, "spread": 5.5}, "400 °C": {"r²SCAN": 2.8, "PBEsol": 0.2, "RPBE": 3.3, "spread": 3.1}}, "in_r²SCAN": {"start's_distance_from_the_void_Å": 0.2, "at_the_start": {"neighbours": {"B": {"count": 5, "shortest_Å": 2.16, "mean_Å": 2.27}, "Zr": {"count": 5, "shortest_Å": 2.58, "mean_Å": 2.74}}, "charge_e": -1.14, "volume_Å³": 18.5, "moment_μB": 0.0, "atoms_near": "B -0.41 1.01 1.87; B 1.96 0.96 -0.28; B 0.85 1.86 0.91; B -1.18 -0.27 -1.99; B 0.00 -2.15 1.08; Zr 1.68 -1.63 -1.08; Zr -2.58 0.47 0.00; Zr -0.26 2.18 -1.64; B -1.56 -1.60 1.72; Zr 1.77 -0.27 2.23; B -0.79 2.51 1.14; Zr -1.61 -2.30 -0.72; B -0.47 -1.65 -2.71; B 3.34 -0.16 0.14; B -0.24 -2.20 2.83"}, "host_atoms_displaced_over_1_Å_at_the_start": {"B": 1}, "rise_in_the_cell's_pressure_on_insertion_GPa": 1.77, "estimated_change_at_a_relaxed_volume_eV": {"solution_energy": -0.07, "barrier": -0.19}, "at_the_top": {"neighbours": {"B": {"count": 4, "shortest_Å": 2.11, "mean_Å": 2.19}, "Zr": {"count": 6, "shortest_Å": 2.58, "mean_Å": 2.93}}, "charge_e": -1.01, "volume_Å³": 20.9, "moment_μB": 0.0, "atoms_near": "B -1.96 -0.44 -0.63; B 2.06 0.62 0.19; B 1.33 0.62 1.66; B -0.98 -1.72 -1.13; Zr 1.39 -1.79 1.23; Zr -0.90 2.59 -0.70; B 0.34 -1.90 -2.16; Zr -1.04 0.35 -2.71; B 0.28 1.57 2.51; Zr 2.12 0.36 -2.15; Zr -2.65 0.56 1.48; Zr -1.90 -2.27 0.98; B -2.91 0.86 -1.13; B 3.04 -0.06 1.43; B 2.66 2.14 -0.35; B 0.68 2.30 -2.56; B 1.48 3.08 -1.13"}, "moving_most_across_the_top": "the guest", "at_the_end": {"neighbours": {"B": {"count": 5, "shortest_Å": 2.12, "mean_Å": 2.24}, "Zr": {"count": 7, "shortest_Å": 2.5, "mean_Å": 2.99}}, "charge_e": -1.14, "volume_Å³": 20.2, "moment_μB": 0.0}, "jump_Å": 2.0, "neighbours_left_behind": 4, "other_atoms_that_moved_over_1_Å": [], "band": [[0.0, 0.0], [0.3, 0.75], [0.6, 1.02], [1.3, 1.07], [1.6, 1.43], [1.9, 0.97], [2.0, 0.87]], "other_bands'_tops_eV": ["1.43", "1.43", "2.50", "1.61 (unfinished)", "2.69 (unfinished)"], "moved_with_spin": false, "rise_in_the_cell's_pressure_from_start_to_top_GPa": 1.64}}, {"cell": 3, "solution_energy_eV": {"r²SCAN": -1.66, "PBEsol": -1.82, "RPBE": -1.57}, "barrier_eV": {"r²SCAN": 2.46, "PBEsol": 2.36, "RPBE": 2.33}, "top_over_the_element_eV": {"r²SCAN": 0.8, "PBEsol": 0.53, "RPBE": 0.76}, "end_over_start_eV": {"r²SCAN": 2.08, "PBEsol": 2.16, "RPBE": 2.04}, "log10_of_the_hop's_rate_per_s": {"100 °C": {"r²SCAN": -20.3, "PBEsol": -18.9, "RPBE": -18.6, "spread": 1.7}, "400 °C": {"r²SCAN": -5.3, "PBEsol": -4.5, "RPBE": -4.3, "spread": 1.0}}, "in_r²SCAN": {"start's_distance_from_the_void_Å": 0.7, "at_the_start": {"neighbours": {"B": {"count": 6, "shortest_Å": 2.15, "mean_Å": 2.24}, "Zr": {"count": 7, "shortest_Å": 2.71, "mean_Å": 3.06}}, "charge_e": -1.03, "volume_Å³": 18.7, "moment_μB": 0.0, "atoms_near": "B 1.08 1.07 1.52; B -1.74 -1.11 -0.62; B -1.23 0.27 -1.81; B 0.17 -2.26 -0.33; B 2.18 0.71 0.26; B -1.09 1.84 -0.98; Zr 1.45 -0.96 -2.08; Zr -2.46 0.84 0.79; Zr 1.75 -1.50 1.67; Zr 0.76 3.01 0.02; Zr -1.41 -2.27 1.58; B 2.66 1.30 -1.25; B -2.99 -0.17 -1.23; B -1.58 -2.75 -0.92; B 0.30 2.38 2.27; Zr -0.29 0.30 3.32; Zr 0.45 2.11 -2.85"}, "host_atoms_displaced_over_1_Å_at_the_start": {}, "rise_in_the_cell's_pressure_on_insertion_GPa": 1.27, "estimated_change_at_a_relaxed_volume_eV": {"solution_energy": -0.03, "barrier": 0.0}, "at_the_top": {"neighbours": {"B": {"count": 6, "shortest_Å": 2.08, "mean_Å": 2.48}, "Zr": {"count": 6, "shortest_Å": 2.54, "mean_Å": 2.93}}, "charge_e": -1.1, "volume_Å³": 20.0, "moment_μB": 0.0, "atoms_near": "B -2.07 0.05 -0.16; B -1.32 1.62 -1.33; B 0.51 -2.26 0.94; B -0.51 0.52 -2.40; Zr 1.71 0.45 -1.82; B 1.81 1.88 0.43; B -2.08 -1.60 -0.48; Zr 1.68 -0.19 2.07; Zr -1.58 -1.08 1.95; B 0.67 2.17 1.64; Zr -0.13 -2.12 -1.96; Zr -2.06 2.18 1.11; B -3.07 1.21 -0.82; Zr 2.80 -2.19 -0.15; B -1.14 3.28 -0.82; B 0.39 -2.26 2.75"}, "moving_most_across_the_top": "the guest", "at_the_end": {"neighbours": {"B": {"count": 4, "shortest_Å": 2.07, "mean_Å": 2.27}, "Zr": {"count": 6, "shortest_Å": 2.56, "mean_Å": 2.9}}, "charge_e": -1.25, "volume_Å³": 20.4, "moment_μB": 0.0}, "jump_Å": 1.95, "neighbours_left_behind": 7, "other_atoms_that_moved_over_1_Å": ["B 2.8"], "band": [[0.0, 0.0], [0.1, 0.59], [0.1, 0.84], [0.1, 0.94], [0.1, 1.4], [0.1, 1.03], [0.2, 0.84], [0.4, 1.25], [0.9, 1.86], [1.4, 2.43], [1.9, 2.01]], "other_bands'_tops_eV": ["2.58", "2.66", "3.76", "3.45 (unfinished)", "3.45 (unfinished)", "3.49 (unfinished)"], "moved_with_spin": false, "rise_in_the_cell's_pressure_from_start_to_top_GPa": 0.03}}], "run_times": ["a search for paths on the learned potential PET-MAD-S 1.6 (121 atoms): 5,547 s on 16 vCPUs (AMD EPYC).", "r²SCAN relaxations and elastic bands in our DFT code, for a guest in a void, 14 runs (121 atoms): 22 to 82 s each on one H200.", "searches for saddles and their ends with a learned potential, and not DFT, 7 runs (121 atoms): 72 to 188 s each on one shared H100.", "searches for lower electronic states, and single points in r²SCAN, PBEsol and RPBE, in our DFT code, 5 runs (121 atoms): 53 to 64 s each on one H200.", "a search for paths on the learned potential PET-MAD-S 1.6 (121 atoms): 1,549 s on 4 vCPUs (AMD EPYC).", "r²SCAN relaxations and elastic bands in our DFT code, for a guest in a void (121 atoms): 30 s on one H100.", "searches for lower electronic states, and single points in r²SCAN, PBEsol and RPBE, in our DFT code (121 atoms): 67 s on one H100.", "r²SCAN relaxation of an element's crystal in our DFT code (1 atoms): 9 s on 8 vCPUs (AMD EPYC).", "PBEsol relaxation of an element's crystal in our DFT code (1 atoms): 7 s on 8 vCPUs (AMD EPYC).", "RPBE relaxation of an element's crystal in our DFT code (1 atoms): 7 s on 8 vCPUs (AMD EPYC).", "searches for lower electronic states, and single points in r²SCAN, PBEsol and RPBE, in our DFT code, 3 runs (120 atoms): 427 to 614 s each on 16 vCPUs (AMD EPYC)."]}